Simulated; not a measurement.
{"formula": "Rb2AsH", "space_group": "Cmcm", "property": "refractive index and optical absorption", "method": {"name": "r²SCAN+rVV10 by independent particles, moved to HSE06's gap, without excitons, local fields, phonons or spin–orbit coupling", "program": "dft", "known_error": "In our tests on 54 crystals with direct gaps over 1.2 eV, it missed the refractive index measured below the gap by 3% on average, while Abbe numbers were about a quarter too high, and absorption near the edge was often only half the measured."}, "notes": ["The onsets share the error of HSE06's gap. In our tests on 150 semiconductors to which it gave 1 to 4 eV, HSE06 missed the measured gap by 0.3 eV on average, and was up to about 1 eV too narrow in ionic ones.", "The remaining notes are on the crystal's structure and ground state.", "The gap in r²SCAN+rVV10 is typically 20 to 30% too narrow, by our tests."], "caution": "Some of these results are doubtful; see the notes after them.", "values": {"refractive_index_at_long_wavelengths": 1.97, "electronic_permittivity": 3.87, "refractive_index_at_589_nm": 2.31, "refractive_index_at_589_nm_by_polarisation": {"along a": 2.47, "along b": 1.95, "along c": 2.47}, "birefringence_at_long_wavelengths": 0.181, "birefringence_at_589_nm": 0.524, "abbe_number": null, "onset_of_direct_absorption_at_1_per_μm_eV": 1.96, "onset_above_band_gap_eV": 0.32, "onset_of_direct_absorption_at_10_per_μm_eV": 2.61, "direct_absorption_at_589_nm_per_μm": 4.4, "efficiency_of_an_ideal_solar_cell_0.5_μm_thick_by_direct_absorption_percent": 19.0}, "structure": {"cell": {"a": 8.435, "b": 7.905, "c": 8.433}, "sites": [["Rb", "8e", 0.2493, 0, 0], ["As", "4c", 0, 0.2528, 0.25], ["H", "4c", 0, 0.0576, 0.25]], "relaxed_in": "r²SCAN+rVV10", "starting_structure": "a guess, made by putting other elements into another crystal's structure, and relaxing or resizing it with learned potentials"}, "ground_state": {"method": "r²SCAN+rVV10", "program": "dft", "energy_above_hull_meV_per_atom": 0, "magnetic_order": "none"}, "notes_on_the_results": {"notes": ["Every transition is moved up by 0.49 eV, which makes the least direct gap 1.64 eV, as in HSE06. That is also its band gap.", "The transition across r²SCAN+rVV10's least direct gap, at Γ, is forbidden or nearly so: its Kane energy 2|p|²/m is under 0.01 eV. The first transition at that point whose mean Kane energy is 1 eV or more lies 0.31 eV higher.", "Direct absorption that is under 1 per μm, but can still matter in a thick piece, begins at the least direct gap of 1.64 eV.", "Some polarisation reaches 1 per μm at 1.95 eV, and at 2.70 eV all of them do, a spread of 0.75 eV. By axis, it is first reached at 1.95 eV along a, 2.70 eV along b and 1.95 eV along c.", "Up to 9 eV, the mean ε₂, smoothed by 0.1 eV, has peaks of 3.6 at 3.4 eV, 5.6 at 4.9 eV, 3.1 at 6.4 eV and 3.9 at 7.6 eV.", "Light of 589 nm lies above the direct gap, so the index there is the real part of a complex one, which we haven't tested and which can change fast with the wavelength. The mean index rises by 0.0253 from 656 to 486 nm, for an Abbe number of 51.6, which doesn't count, since the crystal absorbs at or near those wavelengths.", "Sunlight (AM1.5G) offers 24.5 mA/cm² above the band gap of 1.64 eV, of which a film 500 nm thick on a mirror, with no reflection at its front, absorbs 15.6. With only the radiative loss of a perfect absorber with that gap, a film's efficiency would be 19.0%."]}, "run_times": {"this_property": ["HSE06 single point (8 atoms, 64 k-points): 9 s on 16 vCPUs (AMD EPYC).", "r²SCAN+rVV10 single point with independent-particle optics (8 atoms, 72 k-points, 36-point k-mesh for the optics, 83 bands, k·p interpolation between the k-points): 32 s on 4 vCPUs (AMD EPYC).", "r²SCAN+rVV10 single point with independent-particle optics (8 atoms, 72 k-points, 1 k-point for the optics, 14 empty bands): 13 s on 4 vCPUs (AMD EPYC).", "Together these used 5.4 vCPU-minutes."]}}